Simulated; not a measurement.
{"formula": "Pd2Si3", "space_group": "P6_3/mmc", "property": "optical response and colour of a metal", "method": {"name": "r²SCAN", "program": "dft", "known_error": "In our tests on 21 metals, its reflectance near 633 nm missed the measured one by 4 percentage points in the median, but by 19 to 28 in copper, TiN and AuAl₂, and in an earlier test by 38 in VN."}, "notes": ["The spectrum is that of independent particles, without local fields or spin–orbit coupling. The free electrons' damping isn't calculated, but taken as 0.1 eV. The transitions between bands are smeared by 0.1 eV, and their lifetimes, which would smooth peaks and dips, are left out.", "A reflectance is a flat surface's at normal incidence, and the colour is that of its mirror reflection in daylight. They and ε are means over polarisations. The film is free-standing and has that mean ε, and the sunlight is AM1.5G. The sphere is far smaller than the wavelength, and a value for a range is a mean over photon energy. The dip is the lowest clear local minimum from 390 to 750 nm, and its place is only rough.", "The lowest plasmon is taken as the first energy at which ε₁ rises through zero with an ε₂ under 2, or under 5 if that zero is sharp. The strongest peak of energy loss can lie far higher. Over 8 eV ε₁ often grazes zero, so the plasmon can be many eV wide, and another zero could have counted. Its energy hasn't been tested against measurement."], "values": {"unscreened_plasma_energy_of_free_electrons_eV": 6.47, "least_unscreened_plasma_energy_over_polarisations_eV": 5.92, "polarisation_of_plasmon_and_onset": "across c", "lowest_plasmon_eV": 18.38, "interband_onset_eV": null, "reflectance_percent": {"450 nm": 46, "550 nm": 44, "633 nm": 49, "650 nm": 49}, "permittivity_at_633_nm": {"ε1": 0.11, "ε2": 15}, "dip_in_reflectance": {"wavelength_nm": 520, "reflectance_percent": 42}, "interband_ε2": {"0.5 eV": 35, "0.75 eV": 28, "1 eV": 18, "1.25 eV": 11, "1.5 eV": 8.9, "2 eV": 14, "3 eV": 15, "5 eV": 6.5}, "colour_CIELAB": {"L*": 73, "a*": 5, "b*": -1, "C*": 5}, "sunlight_absorbed_by_an_opaque_piece_percent": 39, "daylight_through_a_10_nm_film_percent": 32, "width_of_hyperbolic_range_eV": 0.0, "absorption_of_a_small_sphere_in_water_um2_per_um3": {"400 to 700 nm": 16, "700 to 1350 nm": 7.8}, "mean_interband_ε2_from_800_to_2500_nm": 19}, "structure": {"cell": {"a": 3.851, "c": 12.252}, "sites": [["Pd", "4f", "1/3", "2/3", 0.1417], ["Si", "2b", 0, 0, 0.25], ["Si", "4f", "1/3", "2/3", 0.5564]], "relaxed_in": "r²SCAN", "starting_structure": "a calculated one from the Alexandria database"}, "ground_state": {"method": "r²SCAN", "program": "dft", "energy_above_hull_meV_per_atom": 143, "magnetic_order": "none"}, "notes_on_the_results": {"notes": ["The free electrons' plasma energy is 6.47 eV (6.7 across c and 5.9 along c). The plasmon is given for light polarised across c, where the crystal conducts best. That polarisation's ε₁ first rises through zero at 1.65 eV, but with an ε₂ of 13 that is too damped to count as a plasmon. The lowest zero that is sharp, or has little loss, is the plasmon at 18.38 eV.", "Up to 8 eV, the mean ε₂ of the transitions between bands has local peaks of 15 at 2.8 eV and 7.4 at 5.8 eV. For light polarised across c, the ε₂ of the transitions between bands is already over 1 at 0.3 eV, the lowest energy that is looked at, so no onset is given. A clear window, in which it stays under 1 just above the plasmon, is looked for only where the plasmon lies under 5 eV.", "At 633 nm, by axis, ε is 0.98 + 18i across c and −1.6 + 9.8i along c. Depending on the polarisation, it reflects 51% across c and 46% along c, a contrast of 5 points.", "The absorption of a small sphere of it in water has no strong, clear peak between 0.5 and 5 eV, but rises to 77 μm² per μm³ by 5 eV. The sphere's plasmon needs ε₁ near −3.5 and a small ε₂.", "From 5.74 eV to 6.78 eV, ε₁ is negative for one polarisation and positive for another, and that is the widest of several such stretches. But to count as hyperbolic it has to be larger in size than ε₂ in both, and no such range is 0.05 eV wide. Within that stretch it comes nearest at 5.84 eV, where ε is 0.92 + 5.7i across c and −2.0 + 11i along c."]}, "run_times": {"this_property": ["r²SCAN single point with independent-particle optics (10 atoms, 484 k-points, 118 bands, k·p interpolation between the k-points): 69 s on 4 vCPUs (AMD EPYC)."]}}